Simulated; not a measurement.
{"material": "amorphous In₇₅Hf₂₅ oxide", "nominal_atomic_percent": {"Hf": 9.52, "In": 28.57, "O": 61.9}, "how_its_cells_were_made": "The learned potential PET-MAD-S 1.6 cooled 6 melts of about 98 atoms (starting temperature 3900 to 4400 K) at 85 to 290 K/ps, with its pressure corrected to DFT's, to 45% of their starting temperature, and then to 300 K in a few ps. VASP, in r²SCAN+rVV10 without spin, then relaxed each glass's atoms and volume at 0 K. Springs kept the hot anions from pairing. So fast a quench leaves more disorder than a real glass has, and the composition may really crystallise or unmix.", "cell": "Number 2 of 6. One cell's values scatter about the glass's.", "atoms_in_the_cell": {"Hf": 10, "In": 28, "O": 62}, "structure": {"method": "A learned potential's quench, last relaxed in r²SCAN+rVV10 by our DFT code.", "cubic_cell_side_angstrom": 10.86, "positions_angstrom": {"Hf": [[2.64, 1.11, 7.2], [7.31, 10.19, 2.62], [7.48, 8.84, 10.48], [6.39, 6.36, 7.1], [4.7, 9.07, 8.86], [1.08, 9.2, 7.87], [9.95, 1.71, 7.14], [3.11, 6.29, 6.9], [9.75, 2.44, 3.08], [4.36, 8.78, 1.58]], "In": [[8.42, 3.66, 9.32], [10.15, 0.37, 10.6], [6.41, 1.02, 7.43], [9.59, 6.72, 8.94], [1.02, 8.42, 0.06], [1.36, 3.28, 1.56], [4.02, 0.9, 3.82], [8.61, 4.6, 5.6], [3.31, 0.97, 10.52], [1.48, 3.59, 5.11], [10.03, 10.4, 5.23], [4.72, 3.85, 5.4], [9.85, 8.18, 2.58], [6.77, 6.68, 3.59], [0.9, 3.56, 8.96], [7.98, 9.03, 7.24], [6.41, 5.88, 10.81], [4.61, 3.95, 1.64], [5.17, 3.54, 8.95], [2.77, 5.94, 10.02], [6.55, 1.08, 0.02], [1.26, 0.3, 2.38], [10.62, 6.93, 5.65], [6.94, 2.11, 4.14], [9.21, 5.44, 1.27], [5.39, 9.15, 5.25], [1.88, 6.41, 2.48], [2.32, 8.87, 4.46]], "O": [[8.98, 8.84, 9.1], [8.82, 9.53, 3.87], [6.52, 7.84, 8.51], [7.76, 4.12, 0.44], [10.13, 4.81, 9.53], [4.55, 4.9, 10.48], [0.9, 10.33, 4.19], [0.77, 10.11, 9.68], [3.64, 7.33, 8.71], [0.08, 6.83, 1.21], [3.66, 9.79, 10.58], [2.94, 5.06, 5.26], [7.13, 7.92, 5.66], [0.63, 0.12, 6.98], [2.08, 1.75, 9.07], [3.22, 2.19, 5.47], [5.59, 7.95, 0.07], [5.03, 2.79, 3.41], [0.07, 9.68, 1.42], [8.48, 0.23, 7.0], [10.67, 1.58, 1.36], [6.92, 2.2, 9.11], [8.86, 3.33, 7.2], [10.0, 1.96, 9.19], [2.75, 7.42, 0.71], [8.78, 6.43, 3.19], [6.53, 5.29, 5.24], [4.72, 7.36, 6.29], [6.23, 10.29, 9.57], [8.24, 10.76, 0.3], [0.7, 7.5, 9.03], [0.98, 2.64, 6.94], [3.2, 10.19, 2.62], [9.69, 1.64, 5.03], [1.8, 4.24, 10.69], [0.64, 7.52, 3.84], [5.7, 10.49, 1.42], [4.91, 2.35, 0.13], [8.08, 1.25, 2.59], [5.8, 9.94, 7.14], [3.42, 7.64, 3.2], [6.82, 5.05, 8.75], [2.97, 10.01, 7.94], [5.86, 8.57, 3.18], [2.65, 1.63, 1.51], [0.94, 2.34, 3.56], [8.31, 6.8, 10.64], [6.3, 2.56, 6.03], [2.08, 5.11, 8.15], [6.09, 0.15, 4.21], [8.71, 6.32, 7.0], [10.45, 4.16, 2.25], [4.76, 4.91, 7.29], [8.29, 3.65, 3.8], [1.77, 7.78, 6.36], [4.43, 1.72, 8.04], [2.77, 4.56, 2.48], [10.7, 4.93, 5.38], [10.15, 8.73, 6.57], [7.99, 8.58, 1.56], [5.83, 5.63, 2.02], [3.58, 10.32, 5.35]]}}, "density": {"method": "The volume that VASP's r²SCAN+rVV10 gave after the learned potential's quench.", "known_error": "It was 4% from the measured density (root mean square) in 45 oxide glasses and dense films.", "g_per_cm3": 7.77}, "thermal_conductivity": {"method": "Calculated by the harmonic theory of Allen and Feldman, in r²SCAN+rVV10 without spin, by our plane-wave PAW DFT code. That relaxed the cell's atoms again at its volume, to 0.003 eV/Å, and found its force constants by perturbation theory, at 500 eV and Γ. They were interpolated to 4×4×4 wavevectors, with the long-ranged forces of the Born charges. A mode's diffusivity sums its couplings to the others by the heat flux, and we gave that sum's delta function a Gaussian's standard deviation of 1 meV, which is four spacings of the lower half of the modes. The modes have Bose–Einstein statistics, and the structure is frozen at every temperature. Anharmonicity, the long free paths of sound waves, any electrons' heat and a film's interfaces are left out.", "known_error": "It usually reads low, and it failed its check on films. For about 55 bulk oxide glasses at room temperature, it gave a median 0.8 of the measured value, and 0.65 to 1.1 for eight in ten. About a quarter of those were measured as diffusivities, which we multiplied by our own heat capacities. For 19 oxide and nitride films the median was 0.8 too, but that range was 0.5 to 1.6, and it predicted the changes between one laboratory's films no better than assuming none. In–Zn and In–Ga–Zn oxides read 0.45 to 0.75, and no oxide of Hf or Zr could be checked. Other temperatures are nearly unchecked, and the cold values can be much lower still, as Si₃N₄'s was at 100 K.", "at_300_k_w_per_m_k": 0.811, "along_x_y_and_z_at_300_k_w_per_m_k": [0.806, 0.87, 0.756], "by_temperature_w_per_m_k": {"100 K": 0.444, "150 K": 0.588, "200 K": 0.691, "250 K": 0.762, "300 K": 0.811, "400 K": 0.87, "500 K": 0.901, "600 K": 0.92}}, "dielectric_response": {"method": "Perturbation theory in r²SCAN+rVV10 by our DFT code, on a shifted 2×2×2 mesh, with the ions' part from the harmonic modes at Γ. One soft mode can dominate that part in a cell.", "known_error": "These weren't themselves checked against measurements. In 356 oxide cells both constants were a median 2% above those of a method in VASP, whose static constant erred by about 25% against measured oxides. That one was 1.6 to 1.8 times too high for five of nine films with much La or Zr, and only 0.4 to 0.6 of the four highest measured constants, those of Nb₂O₅, SrTa₂O₆, LaLuO₃ and a bismuth borate.", "electronic_dielectric_constant": 4.49, "static_dielectric_constant": 17.9, "mean_born_charges_e": {"Hf": 4.97, "In": 3.31, "O": -2.29}}, "notes_on_the_results": {"remarks": ["1 of the 6 melts showed Bragg peaks at first, and ended amorphous only when cooled again, faster."]}, "run_times": ["r²SCAN+rVV10 relaxation, perturbation theory with a field and Allen–Feldman sums in our DFT code (100 atoms): 755 s on 16 vCPUs (AMD EPYC)."]}